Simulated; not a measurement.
{"property": "hyperfine couplings of a paramagnetic defect, as ESR and ENDOR would see them", "host": "hexagonal La₂O₃", "formula": "La2O3", "defect": "Al on a site of La next to Y on a site of La", "symbol": "Al_La–Y_La", "charge": 1, "spin_S": "1/2", "method": "Every coupling is calculated by DFT, and not measured, in the plane-wave PAW program VASP 6.6.1 (a patched build), with the tensors as in Szász, Hornos, Marsman and Gali (Phys. Rev. B 88, 075202). Each is under its method's name: the screened hybrid HSE06; DD-PBE0, an unscreened hybrid with a share of 1/ε∞ = 0.225 of exact exchange (with ε∞ from r²SCAN in our DFT code); the meta-GGA r²SCAN; or the GGA PBEsol. With less exact exchange a trapped carrier tends to spread further. The cell has 120 sites, on r²SCAN's lattice from our DFT code, with the Γ point alone, a cutoff of 400 eV and the PAW files Al_GW, La_GW, O and Y_sv. The starting structure and the spin came from an earlier search over sites, shapes and spins, in r²SCAN and HSE06 in our DFT code. HSE06 relaxed it at that spin, aiming at forces under 0.05 eV/Å. Each method was then made self-consistent at that one structure and spin, from HSE06's orbitals. The contact term includes VASP's perturbative term for the core's polarisation at O, which VASP finds with a GGA's potential in every method. It leaves out the frozen core's polarisation at Al, La and Y. No quadrupole coupling is given for La, as the field gradient there depends too much on the PAW file or on spin–orbit coupling. The calculation is scalar-relativistic, with no spin–orbit coupling, and so has no g shift and no orbital term. It has no vibrations either. Nuclear spins, moments and abundances are from EasySpin's table, after Stone (IAEA INDC(NDS)-0658 and 0650).", "lab_check": "For nuclei other than transition-metal guests' own, the method passed its check against 73 measured couplings of 45 centres: HSE06's median error in a coupling's size was 7%, with 65 within 30%. DD-PBE0's was 7%, r²SCAN's 10% and PBEsol's 19%. HSE06's median error in 16 measured quadrupole couplings' sizes was 8%, and 58 of 71 centres had the point group of their source's model. Signs weren't checked, and many of the measured values were read from abstracts or from others' tables. Another 8 measured centres have no finished calculation.", "known_error": "In tests in HSE06 on a few centres, the largest coupling of the atom with the most spin changed by up to 7% in a cell twice as large (5 centres, in SiC, AlN, Si₃N₄ and HfO₂), by up to 3% with a higher cutoff and finer grids (9 centres), and by under 1% when relaxed further (10). In the first two of those tests, weaker couplings changed by up to 11% and 6%. All of those were at the Γ point. For five more centres in smaller cells of InGaZnO₄, In₂O₃ and ZnO, three of them at a mean-value point, the higher cutoff and finer grids changed none by over 4%. In narrower gaps the spin reaches further, and the errors are larger: for Se⁺ in Si, in PBEsol, 512 sites on a mesh changed the nearest Si's coupling by about 20%, and a weaker one by over a factor of two. Each PAW file was tested on a few small radicals or free ions, against all-electron X2C in PySCF in the same functional, with the coupling's operator by our own code. Each isotope below has VASP's error in a for the worst test with s-like spin, and for the worst with pure p or d spin, whose a comes from polarisation alone, where there was such a test. Those errors are percentages of the all-electron HSE06 value, and a positive one lies on the side away from zero. With p or d spin, much of r²SCAN's and PBEsol's difference from HSE06 in a is this error in the core's treatment, so b and the atoms' spins compare the functionals more fairly. The field gradients weren't tested in that way. Quadrupole couplings of B, Zn, Ga, Ge and In may be somewhat off. Searching 61 defects again, with three times the random moves, found a lower state at 7 of their 183 stable charges (4%).", "definitions": "Couplings are for H = S·A·I, with the state's whole spin S, and include the sign of the isotope's magnetic moment. The isotropic part a is the contact term. The axial part b is half of the dipolar principal value of largest size, so an axial tensor has a + 2b along its axis and a − b across it. At g = 2, 28.0 MHz splits a line by 1 mT. Vzz is the electric field gradient's principal value of largest size, and η is |Vxx − Vyy|/|Vzz|. In the methods other than HSE06, b and Vzz are from the principal values whose axes lie nearest to HSE06's. An atom's spin is the net spin, in electrons, of all the space that is nearer to it than to any other atom, so a vacancy's is shared among its neighbours. The parts by angular momentum are those within its PAW sphere, which misses much of a diffuse orbital and can take in some of a neighbour's. Places are in Å from the defect's middle. They and the axes are in the Cartesian frame of the primitive cell below. A small v is a vacancy.", "notes": ["The search met a lower state, at this charge or another, in which the host had rearranged further or another defect had formed. That state wasn't taken as a start.", "The quadrupole coupling of Al may be somewhat too small, through its PAW file."], "structure_in_HSE06": {"in_words": "One Al lies 0.85 Å from a 7-fold site of La, with 4 O at 1.80 to 1.81 Å. One Y lies on a 7-fold site of La, with 7 O at 2.25 to 2.61 Å. Those two atoms are 4.52 Å apart.", "atoms_as_element_x_y_z_spin": ["Al 0.07 1.13 -1.96 0.00", "Y -0.07 -1.13 1.96 -0.01", "O 1.63 1.95 -1.61 0.02", "O 0.07 -0.66 -1.80 0.01", "O -1.49 2.00 -1.72 0.00", "O 0.08 1.18 -3.77 0.00", "O -1.88 -2.29 2.62 0.00", "O 0.03 1.06 2.51 0.00", "O 1.95 -2.14 2.45 0.20", "O 0.03 -1.13 4.27 0.00", "O 1.93 -0.39 0.70 0.78", "O 0.01 -3.10 0.34 0.00", "O -2.10 -0.23 0.58 0.00", "La 0.04 -1.13 -4.34 0.00", "La -1.95 2.25 -4.32 0.00", "La 2.08 2.29 -4.35 0.00", "O 0.07 3.74 0.53 0.00", "La -1.85 -2.15 -1.07 0.00", "La -1.90 -2.26 5.00 0.00", "La 0.04 1.11 4.99 0.00", "La 1.99 -2.20 4.95 0.00", "La -3.88 -1.16 1.93 0.00", "La -1.89 2.22 1.87 0.00"]}, "spin_on_all_atoms_by_element": {"HSE06": {"Al": 0.0, "La": -0.01, "O": 1.02, "Y": -0.01}, "DD-PBE0": {"Al": 0.0, "La": -0.01, "O": 1.02, "Y": -0.01}, "r²SCAN": {"Al": 0.0, "La": -0.01, "O": 1.02, "Y": -0.01}, "PBEsol": {"Al": 0.0, "La": 0.0, "O": 1.01, "Y": -0.01}}, "isotopes": {"⁸⁹Y": {"I": "1/2", "γ/2π_MHz/T": -2.095, "natural_abundance_percent": 100.0, "tests_on_radicals": {"with pure d spin": "none", "with s-like spin": {"all_electron_a_in_HSE06_MHz": -782, "VASP's_error_percent": {"HSE06": 3, "r²SCAN": 4, "PBEsol": 3}}, "VASP's_error_in_b_in_HSE06_percent": 8}}, "²⁷Al": {"I": "5/2", "γ/2π_MHz/T": 11.103, "Q_barn": 0.1466, "natural_abundance_percent": 100.0, "tests_on_radicals": {"with s-like spin": {"all_electron_a_in_HSE06_MHz": 640, "VASP's_error_percent": {"HSE06": -1, "r²SCAN": -5, "PBEsol": 0}}, "with pure p spin": {"all_electron_a_in_HSE06_MHz": -118, "VASP's_error_percent": {"HSE06": 4, "r²SCAN": 11, "PBEsol": -4}}, "VASP's_error_in_b_in_HSE06_percent": 0}}, "¹⁷O": {"I": "5/2", "γ/2π_MHz/T": -5.774, "Q_barn": -0.0256, "natural_abundance_percent": 0.038, "tests_on_radicals": {"with s-like spin": {"all_electron_a_in_HSE06_MHz": -275, "VASP's_error_percent": {"HSE06": 3, "r²SCAN": 15, "PBEsol": 6}}, "with pure p spin": {"all_electron_a_in_HSE06_MHz": -58.8, "VASP's_error_percent": {"HSE06": 5, "r²SCAN": 69, "PBEsol": 19}}, "VASP's_error_in_b_in_HSE06_percent": 2}}, "¹³⁹La": {"I": "7/2", "γ/2π_MHz/T": 6.061, "Q_barn": 0.2, "natural_abundance_percent": 99.91, "tests_on_radicals": {"with pure d spin": "none", "with s-like spin": {"all_electron_a_in_HSE06_MHz": 2920, "VASP's_error_percent": {"HSE06": -8, "r²SCAN": -11, "PBEsol": -17}}, "VASP's_error_in_b_in_HSE06_percent": -2}}}, "about_the_shells": "No symmetry was imposed on the runs. The approximate point group has those of the crystal's operations that keep the nearby atoms within 0.07 Å (0.2 Å in a flexible network, if its bonds match), and the main spins and their couplings within 15%, in HSE06 or on a mesh if one was run. Spins and tensors are averaged over it, since the supercell and its k-point often have less symmetry than the defect. Where they split like nuclei by more than that, the group found is too low. A shell is the nuclei of one element that lie about as far from the defect's middle and whose principal values match within about 5% of the largest, by symmetry or by chance. Its values are their mean, and its place, neighbours and axis are those of one of them. Only the defect's own atoms, those with the most spin and the most strongly coupled are given, and none that lies nearly as close to the defect's image in the next cell. The values are for one frozen structure, whose spin can be gathered on fewer atoms than ESR finds. A real centre that hops or tunnels between like distortions shows their average, and one on another of the host's sites may differ.", "approximate_point_group": "C1", "shells": [{"nucleus": "⁸⁹Y", "count": 1, "role": "the defect's own", "place_Å": "-0.07 -1.13 1.96", "from_the_nearest_atom_with_the_most_spin_Å": 2.47, "neighbours": "7 O at 2.25 to 2.61 Å", "spin_on_each_atom": {"HSE06": -0.009, "DD-PBE0": -0.009, "r²SCAN": -0.009, "PBEsol": -0.008}, "spin_in_its_sphere_in_HSE06": {"s": -0.002, "p": -0.005, "d": -0.009}, "isotropic_a_MHz": {"HSE06": 6.94, "DD-PBE0": 6.83, "r²SCAN": 6.58, "PBEsol": 5.45}, "axial_b_MHz": {"HSE06": 0.18, "DD-PBE0": 0.18, "r²SCAN": 0.2, "PBEsol": 0.15}, "principal_values_in_HSE06_MHz": [7.3, 6.88, 6.66], "axis_of_b_in_HSE06": "0.99 -0.05 0.11"}, {"nucleus": "²⁷Al", "count": 1, "role": "the defect's own", "place_Å": "0.07 1.13 -1.96", "from_the_nearest_atom_with_the_most_spin_Å": 3.58, "neighbours": "4 O at 1.80 to 1.81 Å", "spin_on_each_atom": {"HSE06": -0.001, "DD-PBE0": -0.001, "r²SCAN": -0.001, "PBEsol": -0.001}, "isotropic_a_MHz": {"HSE06": -0.51, "DD-PBE0": -0.48, "r²SCAN": -0.51, "PBEsol": -0.47}, "axial_b_MHz": {"HSE06": 0.38, "DD-PBE0": 0.38, "r²SCAN": 0.37, "PBEsol": 0.34}, "principal_values_in_HSE06_MHz": [-0.94, -0.85, 0.24], "axis_of_b_in_HSE06": "0.56 -0.44 0.70", "quadrupole_coupling_eQVzz/h_MHz": {"HSE06": 8.41, "DD-PBE0": 8.39, "r²SCAN": 8.06, "PBEsol": 8.19}, "η_in_HSE06": 0.17}, {"nucleus": "¹⁷O", "count": 1, "role": "the one with the most spin in HSE06", "place_Å": "1.93 -0.39 0.70", "neighbours": "1 O at 2.47 Å, 1 Y at 2.47 Å and 4 La at 2.58 to 3.17 Å", "spin_on_each_atom": {"HSE06": 0.779, "DD-PBE0": 0.767, "r²SCAN": 0.714, "PBEsol": 0.6}, "spin_in_its_sphere_in_HSE06": {"s": 0.011, "p": 0.627}, "isotropic_a_MHz": {"HSE06": -43.0, "DD-PBE0": -40.6, "r²SCAN": -83.8, "PBEsol": -24.2}, "core's_part_of_a_in_HSE06_MHz": 99.1, "axial_b_MHz": {"HSE06": -114, "DD-PBE0": -113, "r²SCAN": -106, "PBEsol": -86.3}, "principal_values_in_HSE06_MHz": [-272, 71.7, 71.0], "axis_of_b_in_HSE06": "0.17 -0.66 0.73", "quadrupole_coupling_eQVzz/h_MHz": {"HSE06": -13.5, "DD-PBE0": -13.3, "r²SCAN": -12.3, "PBEsol": -9.71}, "η_in_HSE06": 0.06}, {"nucleus": "¹⁷O", "count": 1, "place_Å": "1.95 -2.14 2.45", "from_the_nearest_atom_with_the_most_spin_Å": 2.47, "neighbours": "1 Y at 2.30 Å, 3 La at 2.41 to 2.50 Å and 1 O at 2.47 Å", "spin_on_each_atom": {"HSE06": 0.203, "DD-PBE0": 0.21, "r²SCAN": 0.233, "PBEsol": 0.267}, "spin_in_its_sphere_in_HSE06": {"s": 0.006, "p": 0.18}, "isotropic_a_MHz": {"HSE06": -35.7, "DD-PBE0": -34.5, "r²SCAN": -45.8, "PBEsol": -25.7}, "core's_part_of_a_in_HSE06_MHz": 29.0, "axial_b_MHz": {"HSE06": -33.4, "DD-PBE0": -34.5, "r²SCAN": -37.4, "PBEsol": -40.3}, "principal_values_in_HSE06_MHz": [-103, -2.4, -2.12], "axis_of_b_in_HSE06": "0.02 -0.67 0.74", "quadrupole_coupling_eQVzz/h_MHz": {"HSE06": -3.51, "DD-PBE0": -3.65, "r²SCAN": -3.92, "PBEsol": -4.46}, "η_in_HSE06": 0.13}, {"nucleus": "¹³⁹La", "count": 1, "place_Å": "4.10 -1.16 1.92", "from_the_nearest_atom_with_the_most_spin_Å": 2.6, "neighbours": "7 O at 2.35 to 2.69 Å", "spin_on_each_atom": {"HSE06": -0.005, "DD-PBE0": -0.005, "r²SCAN": -0.004, "PBEsol": -0.002}, "spin_in_its_sphere_in_HSE06": {"p": 0.001, "d": -0.005}, "isotropic_a_MHz": {"HSE06": -27.5, "DD-PBE0": -27.6, "r²SCAN": -23.9, "PBEsol": -25.5}, "axial_b_MHz": {"HSE06": 4.97, "DD-PBE0": 4.86, "r²SCAN": 5.21, "PBEsol": 5.16}, "principal_values_in_HSE06_MHz": [-33.0, -31.9, -17.5], "axis_of_b_in_HSE06": "0.66 -0.46 0.59"}, {"nucleus": "¹³⁹La", "count": 1, "place_Å": "1.99 -2.20 4.95", "from_the_nearest_atom_with_the_most_spin_Å": 4.62, "neighbours": "7 O at 2.34 to 2.84 Å", "spin_on_each_atom": {"HSE06": 0.003, "DD-PBE0": 0.004, "r²SCAN": 0.004, "PBEsol": 0.006}, "spin_in_its_sphere_in_HSE06": {"p": 0.002}, "isotropic_a_MHz": {"HSE06": 20.4, "DD-PBE0": 21.2, "r²SCAN": 25.1, "PBEsol": 15.4}, "axial_b_MHz": {"HSE06": 4.91, "DD-PBE0": 5.16, "r²SCAN": 6.47, "PBEsol": 9.08}, "principal_values_in_HSE06_MHz": [30.2, 15.6, 15.4], "axis_of_b_in_HSE06": "-0.02 0.07 1.00"}, {"nucleus": "¹³⁹La", "count": 1, "place_Å": "1.92 -2.21 -1.12", "from_the_nearest_atom_with_the_most_spin_Å": 2.58, "neighbours": "7 O at 2.37 to 2.87 Å", "spin_on_each_atom": {"HSE06": -0.005, "DD-PBE0": -0.005, "r²SCAN": -0.006, "PBEsol": -0.005}, "spin_in_its_sphere_in_HSE06": {"p": -0.001, "d": -0.003, "f": -0.001}, "isotropic_a_MHz": {"HSE06": -17.1, "DD-PBE0": -16.6, "r²SCAN": -17.7, "PBEsol": -14.1}, "axial_b_MHz": {"HSE06": -1.51, "DD-PBE0": -1.48, "r²SCAN": -1.47, "PBEsol": -1.12}, "principal_values_in_HSE06_MHz": [-20.1, -16.2, -14.9], "axis_of_b_in_HSE06": "0.04 0.56 0.83"}, {"nucleus": "¹³⁹La", "count": 1, "place_Å": "3.99 1.17 -1.13", "from_the_nearest_atom_with_the_most_spin_Å": 3.17, "neighbours": "7 O at 2.33 to 3.17 Å", "spin_on_each_atom": {"HSE06": 0.0, "DD-PBE0": 0.0, "r²SCAN": -0.001, "PBEsol": 0.0}, "spin_in_its_sphere_in_HSE06": {"p": 0.001, "d": -0.001}, "isotropic_a_MHz": {"HSE06": -8.43, "DD-PBE0": -8.55, "r²SCAN": -9.12, "PBEsol": -9.39}, "axial_b_MHz": {"HSE06": 2.02, "DD-PBE0": 2.02, "r²SCAN": 2.08, "PBEsol": 2.1}, "principal_values_in_HSE06_MHz": [-10.5, -10.4, -4.39], "axis_of_b_in_HSE06": "0.67 0.40 -0.62"}], "agreement_between_methods": {"about": "Each is against HSE06. The overlap is 1 − Σ|s − s′|/Σ(|s| + |s′|) over all atoms, and is 1 where their spins are the same. The counts and the mean are over the shells above that have a principal value of 5 MHz or more in HSE06, and the mean is of the changes' sizes, in the principal value whose axis lies nearest to that of HSE06's largest. DD-PBE0 has nearly HSE06's share of exact exchange in this host, so their agreement is little test.", "DD-PBE0": {"overlap_of_the_atoms'_spins": 0.99, "shells_with_the_same_sign_of_a": "7 of 7", "same_strongest_shell": true, "mean_change_in_the_largest_principal_value_percent": 2}, "r²SCAN": {"overlap_of_the_atoms'_spins": 0.94, "shells_with_the_same_sign_of_a": "7 of 7", "same_strongest_shell": true, "mean_change_in_the_largest_principal_value_percent": 11}, "PBEsol": {"overlap_of_the_atoms'_spins": 0.83, "shells_with_the_same_sign_of_a": "7 of 7", "same_strongest_shell": true, "mean_change_in_the_largest_principal_value_percent": 14}}, "host_crystal": {"space_group": "P-3m1", "primitive_cell_Å": ["3.9352 0.0000 0.0000", "-1.9676 3.4080 0.0000", "0.0000 0.0000 6.1270"], "supercell_matrix": [[2, 4, 0], [2, -2, 0], [-1, -2, -2]], "nearest_image_Å": 13.6}, "run_times": ["a rough start in PBEsol or PBEsol+U, an HSE06 relaxation, and the couplings in HSE06 and then in the three other methods, in VASP (120 atoms): 9,963 s on 16 vCPUs (Intel Xeon)."]}